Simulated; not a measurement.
{"subject": "Segregation of Si in place of Co to the coincidence interface of B20 CoSi(001) with Ta-terminated WC-type TaN(0001)", "series": ["Guests in place of Co at the coincidence interface of B20 CoSi(001) with Ta-terminated WC-type TaN(0001), in which the guest changes", "Si in place of Co at the interfaces of CoSi (B20), in which the other material or the faces that meet changes"], "method": "Plane-wave PAW r²SCAN, at a cutoff of 510 eV, with no spin–orbit coupling, zero-point energy or entropy. The periodic cell has 307 sites and one guest for every 1.54 nm² of the interface, 8.8 Å from its images. Its size is fixed, and its second interface, whose atoms are held, is 11.5 Å away across the CoSi. The learned potential PET-MAD proposed forms at the interface from 100 starts. r²SCAN relaxed 9 of those forms, mostly the likeliest to be lowest. The perfect crystal, in a cell of 128 sites, was searched likewise. A guest beside a vacancy wasn't tried, and a large one may lie lower there. Nor was it tried on the sites of the TaN or inside that, where it may lie lower. Relaxations ran to 0.015 eV/Å, looser than the program's default, on 3 k-points with a Gaussian smearing of 0.25 eV. Each energy is a single point on 18 k-points, at a smearing of 0.15 eV, with a search for lower electronic states, extrapolated to no smearing. In those the program solves a few k-points and interpolates to the rest, which isn't its default, and the search's trials take a coarser mesh. The other cells' meshes are about as dense. The other methods are such single points on r²SCAN's lowest structures, scaled to their own volume of CoSi: PBEsol (480 eV, lengths × 1.0007) and RPBE (480 eV, lengths × 1.0174). Neighbours are an element's atoms up to 1.25 times as far as its nearest. A segregation energy is a form's energy less that of the guest's lowest form in the perfect crystal, so a negative one means that the interface binds it. The perfect crystal's lowest form was also relaxed in r²SCAN in a cell of 432 sites. That changes its lowest energy by -0.35 eV in r²SCAN, and the segregation energies count from there. PBEsol and RPBE take r²SCAN's change. Whether the guest would dissolve or precipitate isn't tested.", "known_errors": "In our tests on 6 cases at interfaces, twice the area moved the lowest segregation energy by 0.04 eV on average (8% of the mean size, and at most 0.11 eV), and the change in the work of separation by 0.07 eV on average (8% of the mean size, and at most 0.18 eV). Harder searches on other potentials found a form over 0.05 eV lower, in the bulk or at the interface, in none of 20 random cases, and on the faces in 4 of 20. None of those tests had a compound wire or SiO2. ", "lab_check": "Too few measurements could be compared to pass or fail our segregation energies at interfaces. Against the only one, a loosely measured enthalpy at Al's interface with Al₂O₃, r²SCAN bound the guest too weakly, by 57% of the measured size.", "clean_interface": {"method": "r²SCAN", "surface_cells_of_wire_and_partner": [8, 21], "angle_between_their_shortest_lattice_vectors_deg": 0.0, "wire_strain_percent": 0, "partner_principal_strains_percent": [-0.5, -1.5], "wire_thickness_A": 11.5, "partner_thickness_A": 10.9, "wire_atoms_in_a_full_layer": 32, "wire_atoms_added_at_the_interface": 0, "wires_outer_layers": [{"atoms": 32, "spacing_from_the_partners_first_layer_A": 2.45}], "pairs_across_the_interface": {"Co-N": {"shortest_A": 3.55}, "Co-Ta": {"shortest_A": 2.39, "within_3.55_A": {"pairs_per_nm2": 27.3, "mean_A": 2.94}}, "Si-N": {"shortest_A": 3.57}, "Si-Ta": {"shortest_A": 2.43, "within_3.37_A": {"pairs_per_nm2": 27.3, "mean_A": 2.88}}}, "work_of_separation_J_m2": 4.14, "work_of_parting_one_layer_within_the_wire_J_m2": 3.03, "doubts": ["Some of these results are doubtful; see the notes after them."], "found_by": "learned potentials' searches over translations and the number of the wire's formula units, with the lowest forms relaxed in r²SCAN. The orientation and termination were chosen, and the interface was kept sharp.", "notes_on_the_results": {"doubts": ["It has an electronic state 0.25 eV a cell below the one in which it was relaxed."]}}, "doubts": ["Some of these results are doubtful; see the notes after them."], "in_the_perfect_crystal": [{"form": "in place of Co", "r²SCAN": {"site_without_the_guest": {"neighbours": "7 Si at a mean 2.35 Å and 6 Co at a mean 2.70 Å", "Voronoi_volume_A3": 10.5}, "guest_to_neighbours_A": {"Si": [2.43, 2.48, 2.48, 2.48, 2.55, 2.55, 2.55], "Co": [2.52, 2.52, 2.52, 2.6, 2.6, 2.6]}, "guest_Voronoi_volume_A3": 11.2, "largest_move_of_the_host_A": 0.18, "guest_Bader_charge_e": 0.26}}], "at_the_interface": [{"form": "in place of Co, 1.1 Å from the plane", "such_places_per_nm2": 0.65, "r²SCAN": {"site_without_the_guest": {"neighbours": "5 Si at a mean 2.33 Å, 3 Ta at a mean 2.77 Å and 3 Co at a mean 2.61 Å", "Voronoi_volume_A3": 11.6}, "guest_to_neighbours_A": {"Si": [2.27, 2.5, 2.51, 2.55, 2.68], "Co": [2.32, 2.47, 2.54], "Ta": [2.5, 2.79, 2.97]}, "guest_Voronoi_volume_A3": 12.3, "largest_move_of_the_host_A": 0.22, "guest_Bader_charge_e": -0.22, "segregation_energy_eV": -1.64}}, {"form": "in place of Co, 1.0 Å from the plane", "such_places_per_nm2": 0.65, "r²SCAN": {"site_without_the_guest": {"neighbours": "6 Si at a mean 2.38 Å, 5 Co at a mean 2.71 Å and 3 Ta at a mean 3.38 Å", "Voronoi_volume_A3": 12.1}, "guest_off_that_site_A": 0.85, "guest_to_neighbours_A": {"Co": [2.28, 2.31], "Si": [2.41, 2.47, 2.51, 2.83, 2.89], "Ta": [2.55, 2.77, 2.86]}, "guest_Voronoi_volume_A3": 13.2, "largest_move_of_the_host_A": 0.49, "guest_Bader_charge_e": -0.09, "segregation_energy_eV": -1.5}}, {"form": "in place of Co, 0.9 Å from the plane", "such_places_per_nm2": 0.65, "r²SCAN": {"site_without_the_guest": {"neighbours": "5 Si at a mean 2.38 Å, 2 Ta at a mean 2.51 Å and 3 Co at a mean 2.68 Å", "Voronoi_volume_A3": 11.8}, "guest_to_neighbours_A": {"Si": [2.29, 2.47, 2.5, 2.6, 2.77], "Co": [2.42, 2.45, 2.56], "Ta": [2.56, 2.6, 3.1]}, "guest_Voronoi_volume_A3": 12.4, "largest_move_of_the_host_A": 0.29, "guest_Bader_charge_e": -0.24, "segregation_energy_eV": -1.5}}, {"form": "in place of Co, 0.9 Å from the plane", "such_places_per_nm2": 0.65, "r²SCAN": {"site_without_the_guest": {"neighbours": "6 Si at a mean 2.38 Å, 5 Co at a mean 2.69 Å and 2 Ta at a mean 3.29 Å", "Voronoi_volume_A3": 11.9}, "guest_off_that_site_A": 1.0, "guest_to_neighbours_A": {"Co": [2.27, 2.28], "Si": [2.44, 2.46, 2.55, 2.61, 2.97], "Ta": [2.49, 2.61]}, "guest_Voronoi_volume_A3": 13.0, "largest_move_of_the_host_A": 0.53, "guest_Bader_charge_e": -0.08, "segregation_energy_eV": -1.49}}, {"form": "in place of Co, 1.1 Å from the plane", "such_places_per_nm2": 0.65, "r²SCAN": {"site_without_the_guest": {"neighbours": "5 Si at a mean 2.32 Å, 3 Ta at a mean 2.75 Å and 3 Co at a mean 2.65 Å", "Voronoi_volume_A3": 11.6}, "guest_to_neighbours_A": {"Co": [2.35, 2.37, 2.91], "Si": [2.36, 2.4, 2.45, 2.68, 2.78], "Ta": [2.52, 2.7, 2.9]}, "guest_Voronoi_volume_A3": 12.4, "largest_move_of_the_host_A": 0.35, "guest_Bader_charge_e": -0.22, "segregation_energy_eV": -1.36}}, {"form": "in place of Co, 1.1 Å from the plane", "such_places_per_nm2": 0.65, "r²SCAN": {"site_without_the_guest": {"neighbours": "5 Si at a mean 2.31 Å, 2 Ta at a mean 2.68 Å and 3 Co at a mean 2.60 Å", "Voronoi_volume_A3": 11.5}, "guest_to_neighbours_A": {"Si": [2.26, 2.48, 2.53, 2.55, 2.55], "Co": [2.39, 2.41, 2.56], "Ta": [2.49, 2.88, 3.02]}, "guest_Voronoi_volume_A3": 12.3, "largest_move_of_the_host_A": 0.25, "guest_Bader_charge_e": -0.27, "segregation_energy_eV": -1.21}}, {"form": "in place of Co, 0.9 Å from the plane (the roomiest site)", "such_places_per_nm2": 0.65, "r²SCAN": {"site_without_the_guest": {"neighbours": "6 Si at a mean 2.39 Å, 5 Co at a mean 2.77 Å and 3 Ta at a mean 3.26 Å", "Voronoi_volume_A3": 12.3}, "guest_off_that_site_A": 0.8, "guest_to_neighbours_A": {"Co": [2.34, 2.34], "Si": [2.37, 2.5, 2.65, 2.76, 2.82], "Ta": [2.55, 2.7, 2.8]}, "guest_Voronoi_volume_A3": 13.3, "largest_move_of_the_host_A": 0.43, "guest_Bader_charge_e": -0.15, "segregation_energy_eV": -1.1}}, {"form": "in place of Co, 3.3 Å from the plane (the tightest site)", "such_places_per_nm2": 0.65, "r²SCAN": {"site_without_the_guest": {"neighbours": "7 Si at a mean 2.33 Å and 6 Co at a mean 2.68 Å", "Voronoi_volume_A3": 10.2}, "guest_to_neighbours_A": {"Co": [2.4, 2.42, 2.51, 2.54, 2.77, 2.79], "Si": [2.42, 2.43, 2.48, 2.49, 2.53, 2.54, 2.54]}, "guest_Voronoi_volume_A3": 11.1, "largest_move_of_the_host_A": 0.29, "guest_Bader_charge_e": 0.19, "segregation_energy_eV": -0.25}}], "lowest_form": {"segregation_energy_eV": {"r²SCAN": -1.64, "PBEsol": -1.62, "RPBE": -1.54}, "agreement": "The methods agree on the sign. In r²SCAN, PBEsol and RPBE the interface binds the guest. They span 0.10 eV, or 6% of the largest."}, "cohesion": {"method": "The cell is parted between its two materials by 13 Å of vacuum, with a dipole correction, and relaxed. The change in the work of separation is the guest's energy on the faces less that in its lowest form at the interface (Rice and Wang's measure), so a positive one strengthens it and a negative one embrittles it. This is ideal brittle parting, with no plasticity, and it matters only as far as the guest gathers there. r²SCAN relaxed 8 forms on the faces, all but one from the potential. The two materials stay joined at the cell's second interface.", "lab_check": "This sort missed its lab check, of the sign of a guest's effect on adhesion. With the guest in the lowest form that counted on either face, r²SCAN (in some cases r²SCAN+rVV10) had the right sign in 12 of 13 cases where it lowers a measured adhesion, and in 6 of 11 where it raises one (3 of 11 before we found values on oxides' faces unsound, and stopped counting them). With the guest kept on the wire's face those were 9 of 13 and 9 of 11. Most of the measurements are loose, and a bare face can be far more reactive than a real one.", "doubts": ["Some of these results are doubtful; see the notes after them."], "with_the_guest_on_the_face_of_the_wire": {"form": "in place of Co, in the outermost plane of the face of CoSi", "r²SCAN": {"site_without_the_guest": {"neighbours": "5 Si at a mean 2.32 Å and 3 Co at a mean 2.66 Å"}, "guest_to_neighbours_A": {"Si": [2.36, 2.46, 2.47, 2.6, 2.69], "Co": [2.46, 2.53, 2.75]}, "largest_move_of_the_host_A": 0.24, "guest_Bader_charge_e": -0.1, "change_in_work_function_eV": -0.03, "segregation_energy_eV": -2.19}, "change_in_work_of_separation_eV_per_guest": {"r²SCAN": -0.55, "PBEsol": -0.8, "RPBE": -0.65}, "at_this_coverage": {"r²SCAN": {"J_m2": -0.06, "percent_of_the_clean_work": -1.4}}, "agreement": "The methods agree on the sign. In r²SCAN, PBEsol and RPBE it lowers the work of this parting, which isn't the easiest. They span 0.25 eV, or 31% of the largest."}, "with_the_guest_on_the_face_of_the_other_material": {"form": "1.9 Å beyond the outermost plane of the face of TaN, with one Co site left empty on the other face", "r²SCAN": {"site_without_the_guest": {"neighbours": "5 Si at a mean 2.31 Å and 3 Co at a mean 2.68 Å"}, "guest_to_neighbours_A": {"Ta": [2.57, 2.58, 2.58], "N": [3.4]}, "largest_move_of_the_host_A": 0.2, "guest_Bader_charge_e": -0.72, "change_in_work_function_eV": 0.01, "segregation_energy_eV": -2.69}, "change_in_work_of_separation_eV_per_guest": {"r²SCAN": -1.05, "PBEsol": -0.98, "RPBE": -1.1}, "at_this_coverage": {"r²SCAN": {"J_m2": -0.11, "percent_of_the_clean_work": -2.6}}, "agreement": "The methods agree on the sign. In r²SCAN, PBEsol and RPBE it lowers the work of separation of the interface. They span 0.12 eV, or 11% of the largest."}, "notes_on_the_results": {"doubts": ["In r²SCAN and RPBE, on the faces, the cell without the guest is magnetic, which may be an artefact.", "The clean CoSi parts more easily within itself, so this isn't where the joint would break, and its own atoms may also gain by staying on the other face."]}}, "structure": {"about": "The lowest form at the interface, relaxed in r²SCAN, in Å, from the guest outwards. The interface is normal to z.", "cell": [[8.764, 0.0, 0.0], [-4.382, 17.529, 0.0], [-0.312, -1.051, 22.454]], "atoms": "Si 0.00 0.00 0.00; Si -2.07 -0.26 -0.91; Co -0.89 1.90 -0.98; Co 1.22 0.89 -1.95; Si 1.16 2.21 -0.03; Ta 0.97 -0.69 2.20; Si 2.50 -0.12 -0.14; Co -0.98 -2.23 -0.72; Si 0.32 -1.18 -2.24; Si 1.11 -2.44 0.14; Ta -0.54 1.86 2.00; Ta -2.02 -0.70 2.07; Si -1.05 1.05 -3.06; Si -2.95 2.00 -0.16; N -0.54 0.18 3.58; Ta 2.43 1.80 2.15; Co -1.95 -1.17 -3.00; Ta -0.53 -3.12 2.20; Si -3.24 -2.21 0.09; Co 3.33 2.01 -0.75; Si 0.33 3.25 -2.26; Co -4.02 0.01 0.07; Co 2.45 -1.17 -2.99; Co 1.18 -3.37 -1.94; Co 3.30 -2.29 -0.60; Co -3.25 1.06 -2.22; Co 0.10 4.15 -0.05; Co 0.29 -0.26 -4.29; N 2.41 0.17 3.64; N 0.93 -2.35 3.67; Si -1.07 -3.34 -2.80; Ta 3.85 -0.76 2.19; Si 3.28 1.05 -2.94; Ta -3.50 1.87 2.20; N 0.93 2.68 3.57; Si -1.88 4.06 -0.91; Co 0.21 -4.60 0.22; Ta 2.44 -3.25 2.19; N -1.99 -2.32 3.68; Co -1.93 3.18 -3.12; Si 2.52 4.16 -0.29; N -1.99 2.70 3.56; Si 1.15 1.87 -4.41; Si -1.91 -4.58 -0.47; Ta 0.98 4.37 2.18; N -3.45 0.15 3.61; Co -3.20 -3.31 -1.94; Co 2.43 3.17 -3.09; Si 1.14 -2.55 -4.23; Si 4.60 -1.08 -2.10; Ta 0.93 -0.65 5.07; Ta -2.00 4.36 2.03; Si 2.46 -4.67 -0.26; Ta -3.48 -3.22 2.36; Ta -0.53 1.86 5.01; Si 3.30 -3.32 -2.74; Ta -1.99 -0.64 5.05; Si -1.88 -0.33 -5.14; Co -3.96 4.00 -0.02; Co -0.99 1.91 -5.26; Si -4.13 3.23 -2.23; Co -0.99 -2.47 -5.07; Si 2.50 -0.33 -5.15; Si -3.27 1.88 -4.42; Co 1.22 5.34 -2.09; N 3.86 -2.36 3.74; Ta 2.39 1.86 5.05; Si 0.30 -5.54 -1.96; Si -3.28 -2.52 -4.20; Co -4.15 -0.27 -4.29; Co 0.27 4.11 -4.37; Ta -0.53 -3.15 5.11; N -0.53 -4.81 3.69; Ta 0.96 -5.63 2.33; Co 0.26 -4.68 -4.10; Si -1.04 5.42 -3.00; Si 1.08 6.20 0.04; Ta -1.97 -5.63 2.15; N -0.52 5.20 3.60; Ta -3.45 1.86 5.04; Ta 3.85 -0.65 5.09; Co -0.99 6.30 -0.88; Ta 2.39 -3.16 5.13; Co 4.69 -4.49 0.23; N -0.53 0.20 6.49; Co 3.36 1.92 -5.27; Co -1.96 -5.58 -2.80; Co 3.36 -2.47 -5.06; N 2.42 -4.84 3.75; Co -3.24 5.36 -2.17; Si 0.33 -1.20 -6.53; N -4.93 2.72 3.64; Co 1.19 0.96 -6.53; Co 2.43 -5.59 -2.82; Ta 0.93 4.37 5.05; N 2.39 5.25 3.63; Si -3.10 6.10 -0.03; Si -1.88 4.06 -5.24; Co -1.03 -6.81 -0.61; N 2.39 0.19 6.51; Ta -1.99 4.37 5.02; Ta -4.94 4.39 2.17; Ta -3.45 -3.16 5.16; N 0.93 -2.31 6.55; Si 2.51 4.06 -5.22; N 0.92 2.70 6.48; Si 1.10 -6.99 0.15; Si -1.88 -4.71 -4.94; Ta -0.57 6.87 2.13; N -3.45 5.21 3.62; N -1.99 -2.31 6.56; Ta 3.84 -5.72 2.24; Co 1.18 -3.43 -6.31; N -1.99 2.70 6.47; Co -4.14 4.12 -4.36; Si 2.49 -4.73 -4.96; Co -3.18 0.97 -6.51; N -3.45 0.19 6.50; Si 0.33 3.23 -6.63; Si 4.66 -5.50 -1.95; Si -1.03 0.98 -7.37; Co 3.33 -6.82 -0.59; Co -1.89 -1.25 -7.28; Ta 2.42 6.98 2.13; Si 1.15 6.25 -4.34; Ta 0.93 -5.66 5.16; Co 4.62 -4.66 -4.08; Co -3.19 -3.41 -6.27; Co 2.43 -1.26 -7.37; Ta -1.98 -5.65 5.14; Si 0.34 7.61 -2.09; N 3.85 -2.32 6.57; Si -1.02 -3.40 -7.16; Ta 0.93 -0.63 7.98; Si 4.68 -1.18 -6.47; Ta -3.44 6.96 2.29; N 5.31 -4.87 3.72; Co 1.17 -7.82 -1.95; Si 3.32 1.02 -7.37; Si 1.13 -6.92 -4.17; Ta -0.53 1.87 7.93; N -0.53 -4.81 6.59; Ta -1.99 -0.63 7.95; Si -5.45 5.41 -2.94; Co -1.00 6.29 -5.22; N 0.93 -7.33 3.71; Si -3.25 6.25 -4.37; Si -1.06 -7.75 -2.77; Ta -4.91 4.38 5.06; Co -5.41 6.27 -0.69; Co -1.92 3.14 -7.45; Co -1.95 7.54 -2.96; N -0.53 5.20 6.50; Ta -0.52 -8.05 2.22; Co 0.28 8.41 0.18; N -1.98 -7.29 3.72; Si -4.07 3.23 -6.64; Co 2.45 7.54 -2.94; Si 0.32 -5.56 -6.39; Ta 2.38 1.86 7.92; Co 2.45 3.18 -7.48; N 2.40 -4.82 6.61; Si 3.27 -3.35 -7.14; Co 1.21 5.39 -6.53; Ta -0.53 6.87 5.08; Co -1.00 -6.86 -5.02; N -4.91 2.69 6.49; N 0.93 7.70 3.66; Ta 3.86 -5.66 5.17; Si -1.89 8.37 -0.48; Ta -0.53 -3.13 8.01; N 2.39 5.20 6.51; Si 5.49 -6.79 0.15; Co 0.30 -0.35 -8.73; N -1.97 7.72 3.67; Ta 2.41 -8.16 2.15; Si -4.10 7.57 -2.08; Ta -3.45 1.87 7.94; Si 3.32 -7.75 -2.77; Ta 2.39 6.88 5.08; Ta 3.85 -0.64 7.98; Ta 2.39 -3.14 8.02; N -3.45 5.20 6.50; Co -3.19 5.39 -6.52; N 3.86 -7.34 3.75; Ta 0.92 4.37 7.96; Co 3.36 -6.88 -5.02; Co -4.07 8.26 0.19; Ta -3.45 6.87 5.10; Si -1.05 5.45 -7.38; Co -1.92 -5.58 -7.12; Ta -1.99 4.36 7.93; Si 1.15 1.89 -9.02; Ta -3.45 -3.14 8.05; N -0.53 0.24 9.39; Co 2.41 -5.63 -7.22; Co 0.26 8.49 -4.19; Si -3.23 -2.56 -8.58; Si 4.68 -5.55 -6.28; Si 1.16 -2.54 -9.19; Ta -0.53 -8.15 5.13; Si -1.92 -0.55 -9.44; Si -3.21 1.78 -8.97; Co 0.29 4.17 -8.75; N 2.39 0.18 9.40; N 0.92 -2.26 9.43; Co 0.33 -4.64 -8.58; N 5.31 -4.83 6.61; Si 5.52 -6.91 -4.15; Co 5.58 -7.80 -1.90; N 0.92 2.72 9.36; Co 4.66 -0.32 -8.61; Co -1.11 -2.69 -9.36; Co -1.02 1.73 -9.60; Co -5.39 6.31 -5.22; Si 2.56 -0.40 -9.47; Ta 0.93 -5.65 8.05; N -4.92 7.75 3.67; N 0.94 -7.32 6.59; N -2.00 -2.29 9.43; Ta 2.40 -8.15 5.13; N -1.99 2.69 9.36; Ta 5.31 -8.13 2.34; N -3.48 0.21 9.37; Si 0.32 7.62 -6.48; Si -1.88 8.42 -5.07; Ta -1.99 -5.65 8.05; N -1.99 -7.32 6.60; Co 1.18 -7.78 -6.32; N 0.93 7.70 6.56; N -1.98 7.70 6.55; Ta -4.92 4.36 7.94; Co -4.13 8.48 -4.20; Co 3.49 -2.53 -9.38; Co 3.36 1.86 -9.59; N 3.84 -2.30 9.44; Si -1.84 4.03 -9.52; Si -2.16 -4.65 -9.18; Si -6.26 8.47 -0.33; Co -4.07 4.17 -8.79; Ta -0.53 6.87 8.00; Co 4.58 -4.64 -8.32; N 3.86 -7.32 6.61; Ta 3.85 -5.65 8.09; Si -0.99 -7.68 -7.23; N -0.51 -4.77 9.46; Si -5.40 5.47 -7.39; Si 2.56 -4.63 -9.28; Si 2.52 4.21 -9.52; Co -1.96 7.58 -7.40; N -0.52 5.21 9.42; Ta 2.39 6.86 7.96; Si -4.07 7.64 -6.57; Co 2.47 7.63 -7.36; N -4.92 2.68 9.34; N 2.39 -4.82 9.52; Si 1.15 6.38 -8.83; Ta -2.01 -0.54 10.76; N 2.39 5.15 9.39; Ta 0.90 -0.54 10.94; Ta 5.32 -8.15 5.16; Si 3.30 -7.71 -7.19; Ta -0.54 1.96 10.86; Ta -3.45 6.86 7.98; Ta 2.39 1.87 10.73; N -4.91 7.70 6.54; N -3.47 5.18 9.36; Ta -0.53 -3.07 10.90; Ta -0.53 -8.16 8.02; Si 1.17 -6.73 -9.19; Co 5.58 -7.77 -6.32; Co -1.13 -6.61 -9.37; Ta 2.36 -3.11 10.86; Si -3.22 6.34 -9.10; Co -0.96 6.42 -9.56; Ta 3.88 -0.64 10.90; Ta -3.47 1.85 10.92; Si -6.24 8.44 -5.06; Ta 2.40 -8.16 8.03; Ta -2.02 4.38 10.77; Ta 0.92 4.38 10.95; N 5.31 -4.80 9.52; Ta -3.44 -3.12 11.03; N 0.92 -7.32 9.45; Co 3.53 -6.71 -9.34; Co 0.27 8.58 -8.52; N -1.98 -7.35 9.50; N 0.94 7.70 9.44; Si 5.54 -6.83 -8.51; N -1.98 7.67 9.44; Ta 0.89 -5.70 10.96; Ta -1.96 -5.63 10.89; N 3.86 -7.32 9.53; Ta 5.31 -8.16 8.06; Ta -4.90 4.29 10.87; Co -5.47 6.49 -9.57; Ta -0.52 6.90 10.93; Si -1.82 8.67 -9.43; Co -4.09 8.63 -8.79; Ta 3.89 -5.65 11.08; Si 2.39 8.75 -9.39; N -4.90 7.66 9.38; Ta -3.46 6.78 10.92; Ta -0.51 -8.25 10.92; Ta 2.37 -8.19 10.89; Ta -6.33 6.81 10.77; Ta 5.34 -8.20 11.05"}, "notes_on_the_results": {"doubts": ["r²SCAN gives CoSi moments here that are probably that functional's error, and which have moved its values at such interfaces by up to about 30%. So the other methods are the better guide.", "In r²SCAN, at the interface, the cell without the guest is magnetic, which may be an artefact."]}, "run_times": ["relaxations with the learned potential PET-MAD, which propose the guest's sites, 3 runs (128 to 307 atoms): 69 to 1,976 s each on 16 vCPUs (AMD EPYC, Intel Xeon).", "r²SCAN relaxation, 3 runs (128 atoms): 76 to 137 s each on 8 vCPUs (AMD EPYC).", "r²SCAN single point, with a search for lower electronic states, in the DFT code, 14 runs (128 to 307 atoms): 32 to 782 s each on one H200.", "PBEsol stresses of the perfect crystal, for its lattice, in the DFT code (8 atoms): 11 s on 16 vCPUs (AMD EPYC).", "PBEsol single point, with a search for lower electronic states, in the DFT code, 6 runs (128 to 307 atoms): 20 to 110 s each on one H200.", "RPBE stresses of the perfect crystal, for its lattice, in the DFT code (8 atoms): 11 s on 16 vCPUs (AMD EPYC).", "RPBE single point, with a search for lower electronic states, in the DFT code, 5 runs (128 to 307 atoms): 26 to 131 s each on one H200.", "RPBE single point, with a search for lower electronic states, in the DFT code, 3 runs (128 to 307 atoms): 24 to 630 s each on one H100.", "r²SCAN relaxation, 11 runs (307 atoms): 25 to 311 s each on one H200.", "r²SCAN relaxation, 10 runs (307 atoms): 853 to 2,706 s each on 16 vCPUs (AMD EPYC, Intel Xeon).", "r²SCAN relaxation, 4 runs (307 to 432 atoms): 21 to 272 s each on one H100.", "r²SCAN single point, with a search for lower electronic states, in the DFT code, 5 runs (128 to 432 atoms): 41 to 581 s each on one H100.", "PBEsol single point, with a search for lower electronic states, in the DFT code, 2 runs (307 atoms): 94 to 102 s each on one H100."]}